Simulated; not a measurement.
{"formula": "Ca8Pt2Si", "space_group": "Cm", "property": "relaxed structure and formation energy", "method": {"name": "r²SCAN", "program": "our DFT code", "known_error": "On alloys and other crystals with few anions or none in our tests, it missed measured formation enthalpies by 0.05 eV per atom and volumes by 1.5% on average. Its competing phases and elements may have used any of our builds. Put on one zero, their energies agreed within 0.13 meV per atom in nine of ten, but about one magnetic run in fifty ended in another state."}, "notes": ["The values with spin–orbit coupling rest on a further run, with no atom moved. All the others leave it out. In our tests on six compounds, our DFT code and VASP differed by 0.01 eV per atom on average in the coupling's effect on the formation energy.", "The hull is built from a list of measured and predicted phases of these elements, in the same method. Most of those were relaxed by a learned potential and then loosely by DFT, which in a few left the potential's cell as it was.", "In our tests the cohesive energies of 22 transition metals missed by 0.4 eV per atom on average, and a compound carries its elements' errors in proportion.", "The states at the Fermi level are averaged over about 0.1 eV.", "A label such as Ca1 counts that element's sites, in the structure's order.", "The formation energy is relative to fcc Ca, fcc Pt and diamond Si.", "Our list of phases has no other structure of this formula, so none was compared."], "structure": {"cell": {"a": 8.947, "b": 13.139, "c": 5.837, "beta": 105.44}, "sites": [["Ca", "2a", 0, 0, 0], ["Ca", "2a", 0.2675, 0, 0.6116], ["Ca", "4b", 0.1284, 0.2704, 0.8018], ["Ca", "4b", 0.3326, 0.3663, 0.3762], ["Ca", "4b", 0.4344, 0.1339, 0.2004], ["Pt", "4b", 0.1375, 0.1856, 0.3081], ["Si", "2a", 0.6315, 0, 0.9319]], "relaxed_in": "r²SCAN", "before_relaxation": {"source": "a calculated one from the Alexandria database", "space_group": "Cm", "cell": {"a": 8.947, "b": 13.166, "c": 5.876, "beta": 105.9}, "sites": [["Ca", "2a", 0, 0, 0], ["Ca", "2a", 0.268, 0, 0.6136], ["Ca", "4b", 0.1295, 0.2713, 0.8036], ["Ca", "4b", 0.3335, 0.3675, 0.3802], ["Ca", "4b", 0.4341, 0.133, 0.2024], ["Pt", "4b", 0.1376, 0.1857, 0.3094], ["Si", "2a", 0.632, 0, 0.9344]]}}, "values": {"formation_energy_eV_per_atom": -0.51, "energy_above_hull_meV_per_atom": 108, "cohesive_energy_eV_per_atom": 3.48, "band_gap_eV": 0.0, "states_at_fermi_level_per_eV_per_atom": 0.47, "unenhanced_sommerfeld_coefficient_mJ_per_K2_per_mol_of_atoms": 1.12, "density_g_per_cm3": 3.71, "volume_Å3_per_atom": 30.06, "magnetic_order": "none", "formation_energy_with_spin_orbit_eV_per_atom": -0.495, "band_gap_with_spin_orbit_eV": 0.0, "states_at_fermi_level_with_spin_orbit_per_eV_per_atom": 0.47, "dimensions_of_bonding": 3, "is_polar": true, "nearest_neighbours_Å": {"Ca–Pt": 2.91, "Ca–Si": 3.11}, "neighbours": {"Ca1, Ca2, Ca4 and Ca5": "2 Pt at 2.91 to 3.09 Å, 1 Si at 3.18 to 3.30 Å and 8 Ca at 3.42 to 4.02 Å", "Ca3": "1 Si at 3.11 Å, 2 Pt at 3.11 and 3.14 Å and 8 Ca at 3.49 to 4.02 Å", "Pt": "8 Ca at 2.91 to 3.14 Å [square antiprism]", "Si": "8 Ca at 3.11 to 3.30 Å"}, "lowest_mixture_of_other_formulas": [{"formula": "Ca5Pt2", "space_group": "C2/c", "share_of_atoms": 0.509, "formation_energy_eV_per_atom": -0.738, "structure_is_from": "the Materials Project"}, {"formula": "Ca2Si", "space_group": "Pnma", "share_of_atoms": 0.273, "formation_energy_eV_per_atom": -0.544, "structure_is_from": "the Materials Project"}, {"formula": "Ca5Pt", "space_group": "Pnma", "share_of_atoms": 0.218, "formation_energy_eV_per_atom": -0.432, "structure_is_by_analogy": true}], "energy_above_that_mixture_meV_per_atom": 108}, "notes_on_the_results": {"notes": ["DFT reaches this structure both by itself and after a learned potential has taken the relaxation's first steps. No distortion of lower symmetry was looked for, except any that an order of spins or orbitals brings, so the crystal may be unstable against one.", "No moments survive from a start with parallel spins."]}, "run_times": {"relaxation_and_ground_state": ["The learned potential PET-MAD, first guess at the structure, which DFT may not use (11 atoms): 11 s on 4 vCPUs (AMD EPYC).", "Our DFT code, r²SCAN single point, 3 runs (11 atoms): from 34 s (96 k-points, light settings) to 3.1 min (30 k-points, spin-polarised) on 4 vCPUs (Intel Xeon), summing to 5.1 min.", "Our DFT code, r²SCAN single point, 2 runs (11 atoms): 17 s (324 k-points) and 25 s (96 k-points, spin-polarised, light settings) on 16 vCPUs.", "Our DFT code, r²SCAN relaxation, 3 runs (11 atoms): from 14 s (54 k-points, 4 steps) to 22 s (135 k-points, 4 steps) on 16 vCPUs, summing to 58 s.", "Our DFT code, r²SCAN single point with band energies (11 atoms, 150 k-points, bands at 219 k-points): 65 s on 16 vCPUs (Intel Xeon).", "Our DFT code, r²SCAN single point with density of states (11 atoms, 75 k-points, 600-point k-mesh for the density of states): 25 s on 16 vCPUs (AMD EPYC).", "Our DFT code, r²SCAN+SOC single point with density of states (11 atoms, 75 k-points, 600-point k-mesh for the density of states): 1.8 min on 16 vCPUs (Intel Xeon).", "Together these used 1.7 vCPU-hours."]}}